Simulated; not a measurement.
{"material": "amorphous SiO₂/largely crystalline HfO₂ with an oxide layer of 75% Sm and 25% P", "family": "dipole layers between amorphous silica and largely crystalline hafnia", "design": {"dopant": "Sm", "codopant": "P", "share": 25}, "added_cations_1e14_per_cm2": {"P": 1.81, "Sm": 5.44}, "method": "Learned potentials made this structure. NEP89 quenched the two films, and PET-MAD relaxed them, and then, with every mass set to 25 u, melted the middle of the stack at 5000 K, held it at 3200 K for 4.5 ps, cooled it to 1400 K in 9 ps and then to 100 K, and relaxed it. r²SCAN in our DFT code at 500 eV (PAW, Γ point, dipole correction) then relaxed it for up to 12 steps, towards 0.12 eV/Å. Atoms tagged 0 stayed where the potentials put them, and those tagged 2 moved as one body. The undoped stacks' and crystalline oxides' values were calculated beforehand in our DFT code, with the same PAW files. A threshold shift is the vacuum step of a blank, which is the same stack with a layer of HfO₂, less this stack's. The learned potential is poor for open 4f shells, so it melted Y in place of Sm, and only the DFT relaxation tells the two apart. There Sm is trivalent, with its 4f electrons held in the core, so their levels are left out of the gap. In trials with P alone, no chain of bonds joined the silica to the hafnia in 3 of 16 cells. The shift of such a cell is that of two separate faces with the oxide between them, and not of a bonded gate stack.", "check_against_measurements": "This method missed its check: for six elements, differences between mean shifts were 0.32 V off, where 0.25 was allowed and predicting no change gives 0.44. That supports a large change's direction, and not its size. The other quantities are unchecked. No measured shift was compared for P. No measured shift was compared for Sm.", "limits": "There is no silicon channel, gate metal or fixed charge, and the layer was put at the interface by hand. The potentials have no explicit long-range electrostatics. PET-MAD's energies favour large dipoles more than r²SCAN's do, so it probably exaggerates differences between layers. The slab's free faces can set its gap. The melt's height is fixed by an assumed volume for each oxide, which the added thickness mostly repeats.", "note": "This is one small glass. Its step scatters from glass to glass by 0.6 to 1.2 V, depending on the layer, so only the mean of many is a prediction. A state's shares are as our DFT code divides it among the atoms, and another division would give other shares.", "caution": "Some of these results are doubtful; see the notes after them.", "zero_of_the_shifts": "The blank only adds HfO₂ to HfO₂, which should shift nothing, yet its vacuum step lies 0.26 ± 0.05 V from that of the stack with no layer, for an unknown cause. So the zero of these shifts is unsure by about that much, and those from the blank were mostly more negative than the measured ones.", "threshold_shift_of_all_cells_V": {"mean": -0.531, "standard_error": 0.08, "cells": 126, "mean_from_the_stack_with_no_layer": -0.278}, "r2SCAN": {"vacuum_step_hafnia_less_silica_eV": 0.091, "slab_gap_eV": 3.73, "highest_filled_state_shares": {"O": 0.95, "Si": 0.0, "Hf": 0.05, "Sm": 0.0, "P": 0.0}, "lowest_empty_state_shares": {"O": 0.62, "Si": 0.09, "Hf": 0.11, "Sm": 0.17, "P": 0.0}, "threshold_shift_V": -1.381, "largest_force_left_eV_per_angstrom": 0.081, "dopants": {"P": {"effective_coordination_number": 3.99, "oxygen_bond_angstrom": 1.538, "share_of_its_oxygens_on_Si": 0.0, "share_of_its_oxygens_on_Hf": 0.75}, "Sm": {"effective_coordination_number": 5.43, "oxygen_bond_angstrom": 2.322, "share_of_its_oxygens_on_Si": 0.36, "share_of_its_oxygens_on_Hf": 0.68}}, "Si_O_Si_bridges": 44, "oxygens_on_one_Si": 8, "O_O_bonds": 0}, "structure_from_the_learned_potentials": {"cell_angstrom": [10.5, 10.5, 30.0], "elements": "O Si O Si O O O Si Si Si Si O O O O O O O Si O O O O O O O O Si Si O O O Si Si Si Si O O O O O Si O Si Si O O Si O O O Si Si Si O O Si O O O O O O O O O O Si Si O O Si O O O Hf Hf O O O O Hf Hf O O Hf O O O Hf Hf O Hf O O O O O O Hf Hf Hf O Hf Hf O O O O O O O O O Hf Hf Hf O O O O Hf Hf O O O Hf O O Hf O Hf Hf O Hf O O O O Hf O O O O O O O Sm O O O Sm O Sm O P O O O O Sm O O Sm P Sm", "tags": "0001110010001000011100110010001011000011000011100001111111001111101111101221112211222212211111211122221112111111111222212222221111212121221222221111111111111111111111", "positions_angstrom": [[5.39, 8.342, 5.974], [2.246, 3.444, 6.058], [2.34, 6.485, 8.042], [3.562, 8.821, 11.128], [9.143, 5.236, 10.811], [6.796, 6.964, 12.879], [1.194, 2.421, 5.34], [0.856, 8.887, 6.556], [7.926, 4.394, 10.167], [4.861, 2.137, 6.672], [2.404, 6.354, 6.413], [0.125, 1.775, 7.665], [9.644, 9.354, 10.469], [1.341, 10.381, 6.119], [5.27, 7.155, 8.29], [6.27, 3.005, 6.684], [5.158, 4.375, 8.533], [3.508, 3.77, 10.427], [1.959, 1.007, 11.179], [5.426, 4.693, 13.3], [3.773, 2.955, 5.765], [7.704, 4.504, 8.568], [8.929, 10.071, 12.902], [2.978, 4.481, 13.198], [3.962, 6.274, 6.044], [1.108, 8.76, 8.154], [2.526, 7.972, 10.235], [6.443, 4.4, 7.537], [5.823, 9.786, 6.588], [7.312, 9.922, 5.999], [7.407, 0.274, 10.402], [1.628, 7.661, 5.818], [4.158, 4.553, 14.354], [7.077, 1.755, 10.933], [0.986, 2.712, 8.645], [5.941, 8.342, 9.145], [6.418, 5.698, 6.545], [5.719, 9.681, 8.216], [3.153, 10.408, 11.038], [0.406, 8.289, 12.554], [4.353, 1.982, 8.224], [0.433, 1.247, 6.162], [5.031, 0.62, 6.114], [8.786, 10.09, 6.551], [10.191, 9.58, 11.985], [5.082, 8.59, 10.53], [3.579, 8.285, 12.662], [1.553, 7.498, 9.055], [9.752, 8.802, 6.288], [9.444, 0.815, 5.7], [1.853, 4.984, 5.723], [2.572, 3.8, 11.772], [0.166, 5.143, 10.32], [6.733, 5.395, 12.566], [0.685, 0.351, 11.882], [2.355, 2.247, 12.154], [7.934, 0.612, 13.615], [5.643, 2.314, 10.432], [0.121, 3.906, 9.292], [8.699, 10.322, 8.167], [7.514, 8.291, 9.472], [6.647, 4.978, 10.998], [7.99, 4.721, 13.347], [0.395, 6.604, 9.7], [1.614, 1.717, 9.76], [2.088, 3.343, 7.657], [1.27, 4.757, 11.452], [8.345, 9.704, 9.607], [4.623, 3.103, 9.416], [8.187, 2.816, 10.45], [6.65, 10.333, 14.188], [5.295, 6.881, 6.688], [8.558, 1.568, 14.75], [7.774, 0.58, 24.656], [7.446, 9.33, 22.842], [5.507, 5.83, 20.433], [6.719, 9.789, 16.462], [1.12, 7.615, 21.002], [10.215, 0.584, 24.605], [4.917, 9.336, 22.646], [4.588, 3.256, 15.255], [3.268, 5.781, 17.327], [1.084, 4.08, 23.131], [2.523, 4.078, 24.658], [4.964, 7.584, 24.604], [8.92, 5.83, 24.231], [7.097, 5.797, 19.322], [7.774, 4.08, 24.66], [2.197, 2.33, 22.843], [10.408, 2.476, 20.486], [7.22, 5.022, 17.459], [3.521, 9.452, 19.919], [8.807, 1.659, 16.998], [6.308, 0.814, 20.925], [2.524, 0.579, 24.657], [9.583, 7.552, 19.427], [8.185, 3.5, 16.522], [0.851, 0.576, 20.833], [7.446, 2.331, 22.844], [3.668, 5.829, 24.232], [3.669, 9.328, 24.231], [6.334, 4.081, 23.132], [3.783, 6.26, 19.462], [2.447, 7.804, 19.532], [7.188, 2.531, 20.274], [2.196, 9.33, 22.843], [6.036, 4.002, 21.044], [6.154, 7.631, 21.017], [8.927, 1.757, 19.049], [0.88, 4.101, 21.021], [4.903, 4.683, 17.659], [8.752, 3.665, 20.774], [3.98, 1.692, 18.686], [8.663, 10.116, 16.837], [4.99, 2.626, 17.35], [1.083, 0.58, 23.132], [8.92, 2.33, 24.233], [10.215, 4.085, 24.601], [10.169, 2.337, 22.647], [6.928, 8.096, 15.441], [7.775, 7.58, 24.657], [1.084, 7.58, 23.129], [8.919, 9.33, 24.232], [2.524, 7.578, 24.655], [10.168, 9.339, 22.646], [10.167, 5.838, 22.646], [6.437, 9.458, 20.195], [10.447, 7.004, 15.146], [6.57, 3.082, 18.508], [10.182, 9.182, 20.451], [2.196, 5.828, 22.843], [2.495, 0.419, 19.112], [6.333, 7.58, 23.131], [1.03, 9.312, 18.832], [6.333, 0.579, 23.131], [2.854, 10.321, 17.184], [7.446, 5.829, 22.845], [10.215, 7.585, 24.602], [6.426, 1.391, 16.538], [3.669, 2.329, 24.233], [4.919, 2.335, 22.649], [4.964, 4.084, 24.604], [4.965, 0.581, 24.603], [4.917, 5.838, 22.648], [3.546, 5.799, 15.251], [6.576, 5.274, 15.618], [1.342, 2.239, 18.895], [6.977, 3.261, 14.676], [2.155, 4.002, 17.26], [4.583, 9.438, 15.623], [7.199, 1.712, 12.572], [9.792, 5.605, 20.372], [6.126, 9.414, 18.292], [1.642, 7.237, 13.89], [0.222, 2.412, 16.737], [3.312, 9.084, 16.412], [8.63, 6.345, 17.029], [10.424, 4.184, 18.547], [1.532, 6.644, 18.07], [2.191, 8.622, 15.486], [5.575, 8.51, 13.748], [3.658, 7.914, 17.386], [8.354, 9.756, 20.233], [8.298, 6.525, 14.828], [0.902, 3.288, 17.802], [10.251, 7.772, 17.287]]}, "structure_after_r2SCAN": {"cell_angstrom": [10.5, 10.5, 30.0], "elements": "O Si O Si O O O Si Si Si Si O O O O O O O Si O O O O O O O O Si Si O O O Si Si Si Si O O O O O Si O Si Si O O Si O O O Si Si Si O O Si O O O O O O O O O O Si Si O O Si O O O Hf Hf O O O O Hf Hf O O Hf O O O Hf Hf O Hf O O O O O O Hf Hf Hf O Hf Hf O O O O O O O O O Hf Hf Hf O O O O Hf Hf O O O Hf O O Hf O Hf Hf O Hf O O O O Hf O O O O O O O Sm O O O Sm O Sm O P O O O O Sm O O Sm P Sm", "tags": "0001110010001000011100110010001011000011000011100001111111001111101111101221112211222212211111211122221112111111111222212222221111212121221222221111111111111111111111", "positions_angstrom": [[5.39, 8.342, 5.974], [2.246, 3.444, 6.058], [2.34, 6.485, 8.042], [3.567, 8.856, 11.094], [9.146, 5.217, 10.803], [6.842, 6.909, 12.764], [1.194, 2.421, 5.34], [0.856, 8.887, 6.556], [7.944, 4.357, 10.157], [4.861, 2.137, 6.672], [2.404, 6.354, 6.413], [0.125, 1.775, 7.665], [9.675, 9.317, 10.42], [1.341, 10.381, 6.119], [5.27, 7.155, 8.29], [6.27, 3.005, 6.684], [5.158, 4.375, 8.533], [3.536, 3.741, 10.449], [1.961, 1.001, 11.174], [5.415, 4.692, 13.268], [3.773, 2.955, 5.765], [7.704, 4.504, 8.568], [8.961, 9.96, 12.858], [2.982, 4.492, 13.207], [3.962, 6.274, 6.044], [1.108, 8.76, 8.154], [2.549, 7.999, 10.195], [6.443, 4.4, 7.537], [5.823, 9.786, 6.588], [7.312, 9.922, 5.999], [7.41, 0.226, 10.376], [1.628, 7.661, 5.818], [4.187, 4.545, 14.363], [7.122, 1.72, 10.895], [0.986, 2.712, 8.645], [5.941, 8.342, 9.145], [6.418, 5.698, 6.545], [5.719, 9.681, 8.216], [3.19, 10.448, 10.985], [0.431, 8.179, 12.463], [4.353, 1.982, 8.224], [0.433, 1.247, 6.162], [5.031, 0.62, 6.114], [8.786, 10.09, 6.551], [10.233, 9.49, 11.943], [5.1, 8.605, 10.529], [3.563, 8.328, 12.614], [1.553, 7.498, 9.055], [9.752, 8.802, 6.288], [9.444, 0.815, 5.7], [1.853, 4.984, 5.723], [2.582, 3.792, 11.788], [0.172, 5.141, 10.324], [6.735, 5.337, 12.519], [0.719, 0.276, 11.86], [2.329, 2.242, 12.158], [8.045, 0.57, 13.576], [5.68, 2.286, 10.413], [0.121, 3.906, 9.292], [8.699, 10.322, 8.167], [7.518, 8.264, 9.441], [6.634, 4.895, 10.956], [7.992, 4.636, 13.254], [0.403, 6.599, 9.701], [1.605, 1.722, 9.762], [2.088, 3.343, 7.657], [1.293, 4.76, 11.441], [8.361, 9.667, 9.593], [4.647, 3.092, 9.425], [8.225, 2.774, 10.38], [6.715, 10.395, 14.176], [5.295, 6.881, 6.688], [8.718, 1.503, 14.686], [7.854, 0.582, 24.596], [7.526, 9.332, 22.783], [5.604, 5.818, 20.382], [6.802, 9.782, 16.44], [1.145, 7.625, 20.94], [10.295, 0.586, 24.545], [4.997, 9.338, 22.587], [4.584, 3.234, 15.238], [3.33, 5.772, 17.363], [1.163, 4.081, 23.072], [2.603, 4.08, 24.598], [5.044, 7.586, 24.545], [9.0, 5.832, 24.172], [7.219, 5.76, 19.29], [7.854, 4.081, 24.6], [2.276, 2.331, 22.784], [10.507, 2.497, 20.438], [7.344, 4.985, 17.425], [3.642, 9.448, 19.887], [8.926, 1.637, 16.974], [6.365, 0.814, 20.873], [2.604, 0.58, 24.598], [9.612, 7.691, 19.335], [8.296, 3.461, 16.462], [0.968, 0.595, 20.79], [7.526, 2.333, 22.784], [3.748, 5.831, 24.173], [3.749, 9.33, 24.172], [6.413, 4.083, 23.073], [3.869, 6.279, 19.437], [2.524, 7.816, 19.519], [7.272, 2.517, 20.24], [2.276, 9.332, 22.783], [6.128, 3.991, 20.981], [6.263, 7.61, 20.956], [9.04, 1.73, 18.989], [0.996, 4.092, 20.951], [4.958, 4.66, 17.682], [8.842, 3.64, 20.716], [4.09, 1.695, 18.688], [8.76, 10.085, 16.792], [5.067, 2.621, 17.352], [1.162, 0.582, 23.072], [9.0, 2.332, 24.173], [10.295, 4.087, 24.542], [10.249, 2.339, 22.588], [7.037, 8.109, 15.372], [7.854, 7.581, 24.597], [1.164, 7.582, 23.07], [8.999, 9.331, 24.172], [2.604, 7.58, 24.596], [10.248, 9.341, 22.586], [10.247, 5.84, 22.586], [6.51, 9.457, 20.179], [10.567, 6.946, 15.096], [6.683, 3.05, 18.455], [10.258, 9.254, 20.413], [2.276, 5.83, 22.783], [2.606, 0.42, 19.12], [6.413, 7.582, 23.072], [1.159, 9.347, 18.808], [6.413, 0.581, 23.071], [2.96, 10.333, 17.163], [7.526, 5.831, 22.786], [10.295, 7.587, 24.542], [6.502, 1.369, 16.501], [3.749, 2.331, 24.174], [4.998, 2.337, 22.589], [5.044, 4.086, 24.544], [5.044, 0.583, 24.544], [4.997, 5.84, 22.588], [3.627, 5.806, 15.251], [6.617, 5.217, 15.611], [1.446, 2.229, 18.827], [6.982, 3.138, 14.643], [2.22, 4.006, 17.198], [4.668, 9.407, 15.614], [7.31, 1.66, 12.514], [9.864, 5.667, 20.262], [6.247, 9.377, 18.266], [1.783, 7.108, 13.839], [0.334, 2.378, 16.66], [3.384, 9.083, 16.398], [8.738, 6.304, 16.996], [10.486, 4.14, 18.466], [1.595, 6.634, 18.099], [2.264, 8.624, 15.468], [5.643, 8.532, 13.652], [3.71, 7.911, 17.372], [8.423, 9.818, 20.242], [8.41, 6.463, 14.744], [0.987, 3.258, 17.736], [10.33, 7.914, 17.198]]}, "notes_on_the_results": {"known_limit": "Where our DFT code holds a lanthanide's 4f shell in the core, it uses pslibrary's PAW files with an added f projector. That projector was set by agreement with VASP, so a repeat in VASP isn't wholly independent. "}, "run_times": ["melt and quench of 2 cells with the learned potential PET-MAD, 64 runs (166 atoms): 2,978 to 6,451 s each on 4 vCPUs (AMD EPYC, Intel Xeon).", "r²SCAN relaxation in our DFT code, 128 runs (166 atoms): 169 to 1,270 s each on 16 vCPUs (AMD EPYC, Intel Xeon).", "HSE06 single point in our DFT code, 3 runs (166 atoms): 434 to 578 s each on 16 vCPUs (AMD EPYC)."]}